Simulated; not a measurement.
{"formula": "MnO2", "space_group": "C2/m", "property": "core-level shift in X-ray photoemission", "of": {"line": "O 1s", "reference": "IrO₂, in space group 136"}, "method": {"name": "r²SCAN without a U or spin–orbit coupling, with a core electron taken out of one atom in a supercell of 54 atoms, and the valence electrons relaxed (ΔSCF). Our own script subtracts the reference crystal's result", "program": "VASP 6.6.1, with our DFT code and pydefect 0.10.1 for a charged supercell's images", "known_error": "Our only tests on magnets were ten lines of Fe, Co, Ni, NiO, Co₃Sn₂S₂, CuBi₂O₄ and VN (to which r²SCAN gives moments), of which divalent Cu's lay 1.5 eV below the measured one, and the others from 0.7 below to 0.4 above, while in ionic oxides without moments most lines were about 1 eV too high."}, "notes": ["The hole leaves the supercell charged. The screening part includes a correction of +0.28 eV for its periodic images, with the electrons' permittivity of 7.4 to 10.4 that our DFT code gives in PBEsol+U.", "Counted from the valence band's top, as the known error's measurements of such crystals are too, a shift tells as much of that top as of the atom's charge. Counted from the Fermi level, as most spectra are, the line would lie higher by up to that top's real distance from the conduction band. The top is r²SCAN's, whose error differs between kinds of state, so a small shift between two crystals with unlike tops may be the functional's.", "The sites of O are numbered as the structure lists them, and a value without a site is the mean over its atoms.", "A positive shift is a higher binding energy than the reference's. The initial-state part is from the level's depth in the ground state, and the screening part is positive where the hole is screened less well than in the reference. Satellites, vibrations and surfaces are left out.", "The level's depth is from the crystal's own cell, and the screening part from two runs of the supercell with the same settings, with the hole and without. There the hole's atom is a species of its own, and the others may have softer PAW files.", "The reference was calculated at its measured structure.", "The remaining notes are on the crystal's structure and ground state.", "In our tests on oxides, the gap in r²SCAN with a U missed measured ones by 0.5 eV on average, and was about as often too wide as too narrow.", "r²SCAN+U can choose the wrong magnetic order, or give one to a crystal that really has none."], "structure": {"cell": {"a": 13.619, "b": 2.87, "c": 4.467, "beta": 92.57}, "sites": [["Mn", "2a", 0, 0, 0], ["Mn", "4i", 0.3412, 0, 0.4788], ["O", "4i", 0.0994, 0, 0.3104], ["O", "4i", 0.2281, 0, 0.7148], ["O", "4i", 0.4378, 0, 0.1873]], "relaxed_in": "r²SCAN+U (U = 1.7 eV on Mn)", "starting_structure": "a calculated one from the Materials Project"}, "values": {"binding_energy_from_the_valence_band_top_eV": 528.73, "binding_energy_shift_eV": -1.27, "initial_state_part_eV": -1.82, "screening_part_eV": 0.55, "binding_energy_from_the_valence_band_top_by_site_eV": {"O1": 528.71, "O2": 528.75, "O3": 528.74}, "binding_energy_shift_by_site_eV": {"O1": -1.29, "O2": -1.25, "O3": -1.26}, "initial_state_part_by_site_eV": {"O1": -1.9, "O2": -1.66, "O3": -1.88}, "screening_part_by_site_eV": {"O1": 0.62, "O2": 0.41, "O3": 0.62}, "counted_from": "the valence band's top", "reference_counted_from": "the Fermi level"}, "ground_state": {"method": "r²SCAN+U", "program": "our DFT code", "energy_above_hull_meV_per_atom": 0, "magnetic_order": "ferrimagnetic"}, "notes_on_the_results": {"notes": ["The spins were started in the crystal's ferrimagnetic order, but without its U. The reference, IrO₂, is calculated with no moments allowed, so any shift includes what the moments themselves do."]}, "run_times": {"this_property": ["Our DFT code, PBEsol+U DFPT permittivity and Born charges with their ground state (9 atoms, 360 k-points, further k-points of its own for the field's response, spin-polarised): 27 s on 16 vCPUs (AMD EPYC).", "pydefect, image-charge correction: 1 s on 4 vCPUs (AMD EPYC).", "Its runs, timed or not, include those on its reference."]}}